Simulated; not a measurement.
{"series": "One layer on WSe₂, antiparallel, on a common lattice", "what_changes": "the upper layer", "about": "These values are gathered from the members' own records, and the series may have further members that aren't given here. A pair of members is compared in the methods that have both. The methods disagree on it if two put it in opposite orders, each by more than any stated margin, and it's otherwise too close to tell if one is within that margin. Signs are counted likewise. A percentage is null where the mean size is within the margin. Agreement between methods doesn't show that they're right.", "quantities": [{"quantity": "the size of the change in the potential's step between the two hollow stackings, in mV", "methods_and_checks": ["Plane-wave PAW DFT in VASP, for free-standing layers with static nuclei, each in its method's own structure. Any values in HSE06 or the RPA are instead single points on the r²SCAN+rVV10 structures. Each layer's type of structure is assumed, and it may never have been made in that form. r²SCAN+rVV10's steps are 10% off measured ones in bilayers and 20% in thicker stacks, for BN and dichalcogenides. It puts MoS₂'s above those of WS₂, MoSe₂ and WSe₂, where the one study of all four puts it lowest. Barriers, binding energies and gaps weren't checked against measurements, and the one wall's width that was is 51% too large. "], "members": [{"member": "H-MoSTe (S–Mo–Te from the bottom)", "r²SCAN+rVV10": 40.0, "LDA": 61.3, "HSE06-D3(BJ)": 32.1}, {"member": "H-MoSTe (Te–Mo–S from the bottom)", "r²SCAN+rVV10": 26.1, "LDA": 29.8, "HSE06-D3(BJ)": 22.0}, {"member": "H-WSTe (S–W–Te from the bottom)", "r²SCAN+rVV10": 28.8, "LDA": 43.2, "HSE06-D3(BJ)": 23.9}, {"member": "H-WSTe (Te–W–S from the bottom)", "r²SCAN+rVV10": 21.9, "LDA": 20.3, "HSE06-D3(BJ)": 19.0}, {"member": "MoSSe (Se–Mo–S from the bottom)", "r²SCAN+rVV10": 9.3, "LDA": 14.8, "HSE06-D3(BJ)": 7.9}, {"member": "MoSSe (S–Mo–Se from the bottom)", "r²SCAN+rVV10": 15.3, "LDA": 18.7, "HSE06-D3(BJ)": 11.5}, {"member": "MoSe₂", "r²SCAN+rVV10": 1.8, "LDA": 3.2, "HSE06-D3(BJ)": 1.7}, {"member": "WSSe (Se–W–S from the bottom)", "r²SCAN+rVV10": 6.1, "LDA": 8.0, "HSE06-D3(BJ)": 5.1}, {"member": "WSSe (S–W–Se from the bottom)", "r²SCAN+rVV10": 12.0, "LDA": 14.0, "HSE06-D3(BJ)": 9.6}], "agreement": {"margin": 1.0, "all methods": {"on_each_member's_sign": {"agree": 8, "disagree": 0, "too_close_to_tell": 1}, "on_each_pair's_order": {"agree": 35, "disagree": 0, "too_close_to_tell": 1}}, "LDA against r²SCAN+rVV10": {"on_each_member's_sign": {"agree": 9, "disagree": 0}, "on_each_pair's_order": {"agree": 35, "disagree": 0, "too_close_to_tell": 1}, "mean_difference": 5.78, "mean_absolute_difference_as_percent_of_the_mean_size": 34.2, "mean_absolute_difference_in_changes_between_members_as_percent_of_their_mean_size": 52.8}, "HSE06-D3(BJ) against r²SCAN+rVV10": {"on_each_member's_sign": {"agree": 9, "disagree": 0}, "on_each_pair's_order": {"agree": 36, "disagree": 0}, "mean_difference": -3.17, "mean_absolute_difference_as_percent_of_the_mean_size": 17.7, "mean_absolute_difference_in_changes_between_members_as_percent_of_their_mean_size": 18.8}}}, {"quantity": "the barrier to sliding out of the lower hollow, in meV per cell"}, {"quantity": "the binding energy, in meV/Å²"}, {"quantity": "the spacing in the lower hollow, in Å", "methods_and_checks": ["Plane-wave PAW DFT in VASP, for free-standing layers with static nuclei, each in its method's own structure. Any values in HSE06 or the RPA are instead single points on the r²SCAN+rVV10 structures. Each layer's type of structure is assumed, and it may never have been made in that form. r²SCAN+rVV10's steps are 10% off measured ones in bilayers and 20% in thicker stacks, for BN and dichalcogenides. It puts MoS₂'s above those of WS₂, MoSe₂ and WSe₂, where the one study of all four puts it lowest. Barriers, binding energies and gaps weren't checked against measurements, and the one wall's width that was is 51% too large. "], "members": [{"member": "H-MoSTe (S–Mo–Te from the bottom)", "r²SCAN+rVV10": 3.165, "LDA": 2.972}, {"member": "H-MoSTe (Te–Mo–S from the bottom)", "r²SCAN+rVV10": 3.443, "LDA": 3.213}, {"member": "H-WSTe (S–W–Te from the bottom)", "r²SCAN+rVV10": 3.18, "LDA": 2.991}, {"member": "H-WSTe (Te–W–S from the bottom)", "r²SCAN+rVV10": 3.433, "LDA": 3.202}, {"member": "MoSSe (Se–Mo–S from the bottom)", "r²SCAN+rVV10": 3.279, "LDA": 3.066}, {"member": "MoSSe (S–Mo–Se from the bottom)", "r²SCAN+rVV10": 3.178, "LDA": 2.977}, {"member": "MoSe₂", "r²SCAN+rVV10": 3.262, "LDA": 3.055}, {"member": "WSSe (Se–W–S from the bottom)", "r²SCAN+rVV10": 3.286, "LDA": 3.075}, {"member": "WSSe (S–W–Se from the bottom)", "r²SCAN+rVV10": 3.19, "LDA": 2.997}, {"member": "WSe₂", "r²SCAN+rVV10": 3.266, "LDA": 3.064}], "agreement": {"margin": 0.005, "all methods": {"on_each_member's_sign": {"agree": 10, "disagree": 0}, "on_each_pair's_order": {"agree": 41, "disagree": 0, "too_close_to_tell": 4}}, "LDA against r²SCAN+rVV10": {"on_each_member's_sign": {"agree": 10, "disagree": 0}, "on_each_pair's_order": {"agree": 41, "disagree": 0, "too_close_to_tell": 4}, "mean_difference": -0.207, "mean_absolute_difference_as_percent_of_the_mean_size": 6.3, "mean_absolute_difference_in_changes_between_members_as_percent_of_their_mean_size": 15.2}}}, {"quantity": "the gap in the hollow that is lower in r²SCAN+rVV10, in eV", "methods_and_checks": ["Plane-wave PAW DFT in VASP, for free-standing layers with static nuclei, each in its method's own structure. Any values in HSE06 or the RPA are instead single points on the r²SCAN+rVV10 structures. Each layer's type of structure is assumed, and it may never have been made in that form. r²SCAN+rVV10's steps are 10% off measured ones in bilayers and 20% in thicker stacks, for BN and dichalcogenides. It puts MoS₂'s above those of WS₂, MoSe₂ and WSe₂, where the one study of all four puts it lowest. Barriers, binding energies and gaps weren't checked against measurements, and the one wall's width that was is 51% too large. "], "members": [{"member": "H-MoSTe (S–Mo–Te from the bottom)", "r²SCAN+rVV10": 0.483, "LDA": 0.316, "HSE06": 0.797}, {"member": "H-MoSTe (Te–Mo–S from the bottom)", "r²SCAN+rVV10": 0.895, "LDA": 0.931, "HSE06": 1.242}, {"member": "H-WSTe (S–W–Te from the bottom)", "r²SCAN+rVV10": 0.742, "LDA": 0.528, "HSE06": 1.077}, {"member": "H-WSTe (Te–W–S from the bottom)", "r²SCAN+rVV10": 0.789, "LDA": 0.953, "HSE06": 1.125}, {"member": "MoSSe (Se–Mo–S from the bottom)", "r²SCAN+rVV10": 1.275, "LDA": 1.218, "HSE06": 1.652}, {"member": "MoSSe (S–Mo–Se from the bottom)", "r²SCAN+rVV10": 0.691, "LDA": 0.802, "HSE06": 0.941}, {"member": "MoSe₂", "r²SCAN+rVV10": 1.314, "LDA": 1.156, "HSE06": 1.694}, {"member": "WSSe (Se–W–S from the bottom)", "r²SCAN+rVV10": 1.473, "LDA": 1.261, "HSE06": 1.857}, {"member": "WSSe (S–W–Se from the bottom)", "r²SCAN+rVV10": 1.018, "LDA": 1.057, "HSE06": 1.3}, {"member": "WSe₂", "r²SCAN+rVV10": 1.52, "LDA": 1.262, "HSE06": 1.928}]}]}